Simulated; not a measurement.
{"formula": "C4H9NO", "space_group": "P2_1/c", "property": "band gap under pressure", "method": {"name": "r²SCAN+rVV10, from cells of slightly less and more volume with the shape and atoms relaxed, at 0 K", "program": "dft", "known_error": "In our tests of r²SCAN on nine mostly stiff crystals without moments, the gap's dE/d ln V was on average 1.0 eV from the measured one and its dE/dP 7 meV per GPa, though a soft crystal's error per GPa can be many times that."}, "notes": ["Its molecules, chains or layers are only weakly bound to one another, so the modulus, and any slope per GPa, is rough.", "The remaining notes are on the crystal's structure and ground state.", "In a crystal of molecules, the gap in r²SCAN+rVV10 was typically 35 to 45% narrower than by G₀W₀ in our tests."], "caution": "Some of these results are doubtful; see the notes after them.", "values": {"gap_slope_with_pressure_meV_per_GPa": -4.4, "gap_slope_with_log_volume_eV": 0.05, "least_direct_gap_slope_with_log_volume_eV": -0.32, "hydrostatic_bulk_modulus_GPa": 11.4}, "structure": {"cell": {"a": 9.258, "b": 5.886, "c": 9.644, "beta": 115.22}, "sites": [["C", "4e", 0.0937, 0.1886, 0.3952], ["C", "4e", 0.2199, 0.1415, 0.9011], ["C", "4e", 0.2227, 0.5677, 0.4953], ["C", "4e", 0.3415, 0.7454, 0.498], ["H", "4e", -0.0263, 0.2383, 0.8424], ["H", "4e", 0.0948, 0.0387, 0.3292], ["H", "4e", 0.1153, 0.1318, 0.5104], ["H", "4e", 0.1049, 0.6497, 0.4454], ["H", "4e", 0.1983, 0.0882, 0.7852], ["H", "4e", 0.2452, 0.5207, 0.6126], ["H", "4e", 0.3375, 0.2218, 0.9504], ["H", "4e", 0.3917, 0.6641, 0.2191], ["H", "4e", 0.4921, 0.5103, 0.1284], ["O", "4e", 0.3662, 0.7176, 0.8826], ["N", "4e", 0.4156, 0.6364, 0.1268]], "relaxed_in": "r²SCAN+rVV10", "starting_structure": "a measured one from the Crystallography Open Database"}, "ground_state": {"method": "r²SCAN+rVV10", "program": "dft", "energy_above_hull_meV_per_atom": 53, "band_gap_eV": 5.33, "magnetic_order": "none"}, "notes_on_the_results": {"notes": ["With 2% less and more volume (steps of 0.02 in ln V), and the shape and atoms relaxed, the pressure changes by +0.25 and −0.21 GPa, which is a bulk modulus of 11.4 GPa. Each 1% of volume changes a by 0.40%, b by 0.19% and c by 0.18%, and the angles too.", "The r²SCAN+rVV10 gap changes by −2 meV when squeezed and by 0 meV when stretched, so dE/d ln V is 0.05 eV and dE/dP is −4.4 meV per GPa. The two sides differ, so that slope is rough.", "The least direct gap changes by +6 meV when squeezed and by −7 meV when stretched, so its dE/d ln V is −0.32 eV and its dE/dP is 27.7 meV per GPa.", "A slope of under 1 eV in the volume is within the method's error, so even its sign is unsure.", "The remaining notes are on the crystal's structure and ground state.", "Its volume ends 9% smaller than in the measured structure from which it began. The calculation leaves out thermal and zero-point expansion."]}, "run_times": {"this_property": ["r²SCAN+rVV10 relaxation in a fixed cell, 9 runs (60 atoms, 96 k-points): from 17 s (1 step) to 57 s (8 steps) on 16 vCPUs (Intel Xeon), summing to 5.7 min.", "r²SCAN+rVV10 single point with band energies, 3 runs (60 atoms, 24 k-points, bands at 36 k-points): 9 to 10 s each on 16 vCPUs (Intel Xeon), summing to 28 s.", "Together these used 98 vCPU-minutes."]}}